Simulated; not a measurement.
{"formula": "BaZrS3", "space_group": "P6_3/mmc", "property": "spin–orbit splittings at the band edges", "method": {"name": "r²SCAN with spin–orbit coupling", "program": "dft", "known_error": "In our tests on 11 semiconductors with no atom heavier than tellurium, r²SCAN's split-off energies were typically 5% under the measured ones (in Carrier and Wei, arXiv:cond-mat/0403409), while its gaps are usually too narrow, and its spin splittings have had only one test against measurement (Sakano et al., arXiv:1205.3005)."}, "notes": ["The bands, and so the gap, were made self-consistent with spin–orbit coupling, with no atom moved.", "The crystal has an inversion, which with time reversal keeps every level twofold, so no band's spins are split."], "caution": "The crystal's structure or ground state is in some doubt; see the notes after the results.", "structure": {"cell": {"a": 6.858, "c": 6.214}, "sites": [["Ba", "2c", "1/3", "2/3", 0.25], ["Zr", "2a", 0, 0, 0], ["S", "6h", 0.8295, 0.659, 0.25]], "relaxed_in": "r²SCAN+rVV10", "starting_structure": "a guess, made by putting other elements into another crystal's structure, and relaxing or resizing it with learned potentials"}, "values": {"r²SCAN_gap_without_the_coupling_eV": 0.2, "r²SCAN_gap_with_the_coupling_eV": 0.2, "valence_top_at": "Γ", "conduction_bottom_at": "Γ", "valence_spin_splitting_meV": 0, "valence_spin_splitting_coefficient_α_eV_Å": 0, "conduction_spin_splitting_meV": 0, "conduction_spin_splitting_coefficient_α_eV_Å": 0}, "measured": ["Measured on BaZrS3 (orthorhombic perovskite, Pnma): band gap 1.96 eV (single crystal, 80 K, photoluminescence).", "Measured on BaZrS3 (Pnma): band gap 1.78 eV (powder, diffuse reflectance).", "Measured on BaZrS3 (distorted perovskite, Pnma): band gap 1.83 eV (powder, diffuse reflectance and transmittance)."], "ground_state": {"method": "r²SCAN+rVV10", "program": "dft", "energy_above_hull_meV_per_atom": 81, "magnetic_order": "none"}, "notes_on_the_results": {"notes": ["Without the coupling, the valence edge at Γ has three levels within 52 meV. With it, the second pair of levels there lies 9.1 meV lower than the first, and the third 90 meV lower. The closest fit to one threefold level has a split-off energy of 78 meV. That doesn't count as a value, since the fit misses one of the levels by 16 meV.", "Without the coupling, the conduction edge isn't a threefold level that lies clear of the other bands, so it gets no split-off energy.", "The remaining notes are on the crystal's structure and ground state.", "The crystal lies 81 meV per atom above another structure of this formula, one from the Materials Project in space group Pnma.", "In r²SCAN+rVV10, a gap as narrow as this crystal's is often half the real one, or less."]}, "run_times": {"this_property": ["r²SCAN single point, 2 runs (10 atoms): 9 s (4×4×4 k-mesh) and 16 s (6×6×6 k-mesh) on 4 vCPUs (Intel Xeon).", "r²SCAN single point with band energies, 2 runs (10 atoms, 5×5×5 k-mesh): 10 s (bands at 3 k-points) and 20 s (bands at 68 k-points) on 4 vCPUs (Intel Xeon).", "r²SCAN+SOC single point with band energies (10 atoms, 80 k-points, with a search for the band edges over many further k-points): 8 s on 16 vCPUs (Intel Xeon).", "Together these used 5.8 vCPU-minutes."]}}